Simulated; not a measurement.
{"property": "binding of a point defect to a dislocation", "host": "SiC", "host_structure": "zinc-blende", "dislocation": "90° Shockley partial", "burgers_vector": "1/6⟨112⟩, 1.78 Å long", "line": "⟨110⟩", "glide_plane": "{111}", "core": "C core", "form": "glide set, with the double-period reconstruction", "defect": "interstitial N", "series": ["Interstitials at the 90° Shockley partial (C core; double period) in 3C-SiC, by defect", "Interstitial N at the dislocations of 3C-SiC, by dislocation"], "definition": "The defect's energy in the perfect crystal less that at its best place found at the core, each over the same cell without it, so that a positive value means attraction. The defect is defined by the atoms added and removed, and may take any shape. The main value has the Fermi level at the middle of each method's own gap, and on each side the charge that HSE06 makes stable there, among those found. The cores' own bands keep their filling.", "cell": "A periodic cell of 576 atoms, 12.3 Å long along the line, has two straight dislocations of opposite sign, joined by a ribbon of intrinsic stacking fault. Each lies 15 Å from the nearest other, and the cell was strained to cancel its mean stress, except along the line. The two cores are chemically unlike. One dislocation takes the defect.", "method": "Plane-wave PAW DFT in our DFT code, at 0 K, with no vibrations or spin–orbit coupling. Every run has a cutoff of 330 eV (the middle of its fade, and below the program's default for many elements) and Gaussian smearing of 0.01 eV. r²SCAN relaxed the structures, at its own lattice. The values in HSE06 and a dielectric-dependent r²SCAN hybrid (15.3% exact exchange, which is 1/ε∞ in r²SCAN) are single points on those. Each supercell's energy follows our DFT code's search for lower electronic states, magnetic ones included. The reference is a perfect supercell of 576 atoms with the same length along the line. Forces are under 0.02 eV/Å, at the k-point (¼, ¼, ¼). Charged cells have Kumagai and Oba's correction, with r²SCAN's static permittivity (a mean of 9.8), and the two cells are aligned by the potential at the atoms farthest from the cores. A charge counts only where our own test finds its carriers bound to the defect, and not spread through the cell or along a core. A carrier that only a hybrid's own relaxation would trap is missed.", "search": "At the core the learned potential PET-MAD made 96 relaxations, from unlike hollows and other places and from random leaps. At each charge of the main search another learned potential relaxed 76 starts. In 128 more in all, the interstitial had changed places with a near atom. DFT relaxed 11 structures: the lowest of those, and at other charges its own lowest and some with a bond opened. The perfect crystal was searched likewise, with 14 in DFT.", "known_errors": "This kind of calculation missed its small check against measurements. In Si, r²SCAN binds neutral O 44% and neutral B 90% more strongly than measured, and neutral Au 53% more weakly, though measurements average over sites. A weaker check of sites, mostly against images of nitride alloys, passed with 9 of 10: in eight cases in GaN, AlN and diamond (four from one experiment) r²SCAN puts the solute on the observed side of the core, as its size alone would, and in GaN it picks the dislocation that gathers more Al, but not the one that gathers more Mg. Binding energies in other hosts, and the charge levels, are unchecked. In 15 repeats, a cell with 1.8 times the atoms changed r²SCAN's binding by 0.025 eV (3%) on average, and by up to 0.08 eV (20%) for a charged dopant in GaAs. In 5, a longer line changed it by 0.016 eV (1%) on average. In 29 random cases, two searches from different seeds, one twice as wide and neither with exchanges of atoms, gave main values within 0.05 eV in 25. For a vacancy and an interstitial in SiC they differed by 0.6 and 0.7 eV (19 and 66%). In 6 cases the energy at some charge differed by over 0.1 eV, so the other charges and the levels are less sure. On 67 bindings in 14 semiconductors, r²SCAN in VASP differed by 0.024 eV (2%) on average, and at most by 0.18 eV (43%), for Cu in InP. That leaves out five in which VASP ended in another spin state, and those in which it gave no value. In 58 tests of r²SCAN, PBEsol and RPBE on small cells, these settings gave forces within 0.5% of those at 600 eV with the default cores.", "charge": {"at_the_core": 0, "in_the_perfect_crystal": 1}, "binding_energy_eV": {"r²SCAN": 4.55, "HSE06": 4.41, "dielectric-dependent r²SCAN hybrid": 4.61}, "agreement": "All find attraction. They span 0.20 eV, or 4% of their mean size.", "by_charge": {"+3": {"r²SCAN at the core": "leaves holes in a band", "r²SCAN in the perfect crystal": "4 Si at 1.87–1.92 Å, 0.0 μB"}, "+2": {"r²SCAN at the core": "not calculated", "r²SCAN in the perfect crystal": "4 Si at 1.88–1.92 Å, 1.0 μB"}, "+1": {"r²SCAN at the core": "3 Si at 1.69–1.76 Å, 0.0 μB", "r²SCAN in the perfect crystal": "1 C + 2 Si at 1.32–1.76 Å, 0.0 μB", "binding_eV": {"r²SCAN": 4.6, "HSE06": 4.25}}, "0": {"r²SCAN at the core": "1 C + 2 Si at 1.44–1.75 Å, 1.0 μB", "r²SCAN in the perfect crystal": "1 C + 2 Si at 1.39–1.70 Å, 1.0 μB", "binding_eV": {"r²SCAN": 4.42, "HSE06": 4.42}}, "−1": {"r²SCAN at the core": "3 Si at 1.70–1.74 Å, 0.0 μB", "r²SCAN in the perfect crystal": "1 C + 2 Si at 1.42–1.77 Å, 0.0 μB, and metastable, as freeing carriers to a band gains 0.08 eV"}, "−3": {"r²SCAN at the core": "leaves electrons in a band", "r²SCAN in the perfect crystal": "not calculated"}}, "charge_levels": {"about": "Transitions between the charges that count, in eV above the perfect crystal's valence edge, so with no shallow, hydrogen-like ones. HSE06 has only the charges that r²SCAN makes stable in or near its gap, at the core or in the crystal. The core's are given only within the window in which the clean core stays neutral, as judged by the clean array's bands and by opening a bond to trap two carriers.", "r²SCAN": {"crystal's_gap": 1.72, "in_the_perfect_crystal": {"+3/+2": 0.5, "+2/+1": 0.58, "+1/0": 0.74}, "window": [0.52, 1.72], "at_the_core": {"+1/0": 0.91}, "binding_eV_with_the_Fermi_level_at_the_window's_ends": [4.53, 4.42]}, "HSE06": {"crystal's_gap": 2.23, "in_the_perfect_crystal": {"+3/+2": 0.84, "+2/+1": 0.9, "+1/0": 1.12, "0/−1": 2.2}, "window": [0.55, 2.23], "at_the_core": {"+1/0": 0.95}, "binding_eV_with_the_Fermi_level_at_the_window's_ends": [3.61, 4.38]}}, "by_place": {"about": "r²SCAN's binding at each unlike place that it relaxed, with the charge −1 there and in the perfect crystal.", "columns": ["x from the core's middle (Å)", "y", "the clean site's volume (% over the crystal's)", "nearest atoms", "binding (eV)"], "rows": [[0.1, -0.2, -0.6, "3 Si at 1.70–1.74 Å", 4.47], [-0.1, -0.3, -0.6, "1 C + 2 Si at 1.51–1.73 Å", 4.45], [1.7, 0.2, -0.2, "1 C + 1 Si at 1.44–1.72 Å", 3.31]]}, "structures_in_r²SCAN": {"about": "Of the main states. Atoms are given in Å from the guest, with z along the line, and at the core y normal to {111}. The crystal's nearest neighbours are 1.89 Å apart. An interstitial's clean site is the six nearest atoms of the clean cell. A Löwdin charge depends on its basis, and suits only a comparison of the two places.", "clean_core": {"period_ang": 6.16, "in_6.16_ang_of_line": {"rings_of_3_4_5_or_7_atoms": {"5": 4, "7": 8}, "atoms_without_their_four_usual_neighbours": {"C bonded to 1 C and 3 Si": 4}}, "shortest_and_longest_bonds_ang": {"Si–C": [1.82, 2.01], "C–C": [1.68, 1.69]}, "least_and_greatest_bond_angle_deg": [92, 136]}, "at_the_core": {"ang_from_the_core's_middle": 0.3, "side": "level with its middle", "clean_site's_Voronoi_volume_percent_over_the_crystal's": -0.6, "electron's_potential_energy_at_the_clean_site_over_the_far_atoms'_eV": -0.45, "nearest_atoms": "1 C + 2 Si at 1.44–1.75 Å", "host_atoms_that_moved_over_0.3_bonds": 1, "Lowdin_charge_e": -0.72, "moment_added_to_the_cell_muB": 1.0, "guest's_Hirshfeld_moment_muB": 0.07, "atoms": ["N 0.00 0.00 0.00", "C -0.67 0.22 1.26", "Si -0.32 0.87 -1.46", "Si 0.17 -1.74 -0.01", "Si 0.76 0.97 2.06", "C -2.14 0.21 1.41", "C -2.11 0.30 -1.66", "C 0.81 0.14 -2.66", "C -1.57 -2.31 -0.05", "C 2.45 0.29 1.46", "C 1.00 -2.28 1.56", "C 2.32 0.16 -1.85", "C 1.03 -2.38 -1.51", "Si -2.94 0.94 -0.11", "C 0.11 2.75 -1.50", "Si 3.09 0.92 -0.16", "Si -2.34 -1.59 -1.60", "Si -2.37 -1.66 1.49", "C 0.29 2.82 1.61"]}, "in_the_perfect_crystal": {"nearest_atoms": "1 C + 2 Si at 1.32–1.76 Å", "host_atoms_that_moved_over_0.3_bonds": 1, "Lowdin_charge_e": -0.62, "moment_added_to_the_cell_muB": 0.0, "guest's_Hirshfeld_moment_muB": 0.11, "charge_correction_eV": 0.1, "atoms": ["N 0.00 0.00 0.00", "C 1.08 -0.76 0.00", "Si -0.48 0.38 1.65", "Si -0.52 0.32 -1.65", "Si 0.67 -2.55 -0.05", "Si 2.63 0.21 0.05", "C -0.36 2.16 -1.56", "C -2.16 -0.38 1.56", "C -0.36 2.21 1.59", "C -2.20 -0.40 -1.59", "Si -1.23 2.78 0.01", "Si -3.04 0.24 -0.01", "C 0.55 -0.41 -3.02", "C 0.57 -0.39 3.02", "C -1.17 -2.91 -0.02", "C 2.35 2.07 0.02"]}}, "run_times": ["r²SCAN relaxation of the host alone in the dipole's cell, with a search for lower electronic states, in our DFT code (576 atoms): 19 s on one H100.", "a search of a defect's sites and shapes, with the learned potential PET-MAD, 2 runs (576 atoms): 389 to 573 s each on 16 vCPUs (Intel Xeon).", "r²SCAN relaxation of the defect in the dipole's cell, with a search for lower electronic states, in our DFT code, 11 runs (577 atoms): 20 to 72 s each on one H100.", "relaxations with a learned potential, and not DFT, 19 runs (577 atoms): 9 to 29 s each on one shared H100.", "r²SCAN relaxation of the host after the guest has left, in the dipole's cell, with a search for lower electronic states, in our DFT code, 5 runs (576 atoms): 19 to 86 s each on one H100.", "HSE06 single point of the defect in the dipole's cell, with a search for lower electronic states, in our DFT code, 3 runs (577 atoms): 30 to 40 s each on one H100.", "HSE06 single point of the host alone in the dipole's cell, with a search for lower electronic states, in our DFT code (576 atoms): 29 s on one H100.", "r²SCAN relaxation of carriers that the clean core traps, in the dipole's cell, with a search for lower electronic states, in our DFT code, 2 runs (576 atoms): 24 to 63 s each on one H100.", "dielectric-dependent r²SCAN hybrid single point of the defect in the dipole's cell, with a search for lower electronic states, in our DFT code (577 atoms): 40 s on one H100.", "dielectric-dependent r²SCAN hybrid single point of the host alone in the dipole's cell, with a search for lower electronic states, in our DFT code (576 atoms): 43 s on one H100.", "r²SCAN relaxation of the host alone in the perfect supercell, with a search for lower electronic states, in our DFT code (576 atoms): 245 s on 16 vCPUs (AMD EPYC).", "r²SCAN relaxation of the defect in the perfect supercell, with a search for lower electronic states, in our DFT code, 14 runs (577 atoms): 19 to 108 s each on one H100.", "HSE06 single point of the defect in the perfect supercell, with a search for lower electronic states, in our DFT code, 5 runs (577 atoms): 30 to 57 s each on one H100.", "HSE06 single point of the host alone in the perfect supercell, with a search for lower electronic states, in our DFT code (576 atoms): 29 s on one H200.", "dielectric-dependent r²SCAN hybrid single point of the defect in the perfect supercell, with a search for lower electronic states, in our DFT code (577 atoms): 72 s on one H100.", "dielectric-dependent r²SCAN hybrid single point of the host alone in the perfect supercell, with a search for lower electronic states, in our DFT code (576 atoms): 36 s on one H200."]}